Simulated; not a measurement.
{"formula": "Pd3CuSb8", "space_group": "R-3", "property": "electric field gradients and quadrupole couplings", "method": {"name": "r²SCAN", "program": "our DFT code", "known_error": "In our tests on 74 crystals, 83 quadrupole couplings of various elements lay typically 10% from the measured ones, and within 25% four times in five, though small ones can be far off."}, "notes": ["The gradients are for atoms at rest. Vzz is the tensor's principal value of largest size. A coupling is the size of eQVzz/h, for the isotope's tabulated quadrupole moment Q (Stone, IAEA, INDC(NDS)-0833, 2021). A site's number counts its element's sites in the structure's order.", "Spin–orbit coupling is left out, which can move the gradients at and beside Sb. In our tests it moved some heavy elements' by next to nothing, and Bi's in Bi₂Se₃ by over half.", "The gradient at Pd is what is left of large parts that cancel. In our repeats of gradients over 0.3 × 10²¹ V/m² that passed our other checks, our DFT code's and VASP's sizes differed by over a quarter at 3 of 36 sites of Pd and 12 of 55 of Pt."], "caution": "Some of these results are doubtful; see the notes after them.", "structure": {"cell": {"a": 9.187, "c": 11.314}, "sites": [["Pd", "9d", 0.5, 0, 0.5], ["Cu", "3b", 0, 0, 0.5], ["Sb", "6c", 0, 0, 0.1254], ["Sb", "18f", 0.0025, 0.2502, 0.6239]], "relaxed_in": "r²SCAN", "starting_structure": "a calculated one, made by putting other elements into a structure from the Materials Project or the Crystallography Open Database and relaxing it with the learned potential PET-OMat"}, "values": {"sites": {"Pd": {"Vzz_1e21_V_per_m2": -2.17, "asymmetry": 0.39, "isotope": "105Pd", "quadrupole_coupling_size_MHz": 34.6, "highest_NQR_line_MHz": 10.1}, "Cu": {"Vzz_1e21_V_per_m2": -0.99, "asymmetry": 0.0, "Vzz_axis": "along c", "isotope": "63Cu", "quadrupole_coupling_size_MHz": 5.25, "highest_NQR_line_MHz": 2.62}, "Sb1": {"Vzz_1e21_V_per_m2": 5.62, "asymmetry": 0.0, "isotope": "121Sb", "quadrupole_coupling_size_MHz": 73.8, "highest_NQR_line_MHz": 22.1}, "Sb2": {"Vzz_1e21_V_per_m2": -4.5, "asymmetry": 0.89, "isotope": "121Sb", "quadrupole_coupling_size_MHz": 59.1, "highest_NQR_line_MHz": 15.9}}}, "ground_state": {"method": "r²SCAN", "program": "our DFT code", "energy_above_hull_meV_per_atom": 32, "magnetic_order": "none"}, "notes_on_the_results": {"notes": ["By Löwdin's projections, Cu's d orbitals hold 9.66 electrons, and dxy + dx²−y² − (dxz + dyz)/2 − dz² is −0.03, with z along the axis of Vzz. These counts move charge from anions to cations, so they compare only between sites with like neighbours, and to about 0.03 electron. A positive imbalance makes Vzz more positive, but uneven p orbitals, which aren't counted, often outweigh it.", "At Pd, Sb1 and Sb2, a coarser mesh of k-points may change the gradient by up to a quarter, or by 0.04 × 10²¹ V/m² where it is small.", "Where the asymmetry is near 1, Vzz's sign and axis say little."]}, "run_times": {"this_property": ["Our DFT code, r²SCAN single point with electric field gradients, 2 runs (12 atoms): 13 s (432 k-points) and 21 s (686 k-points) on 16 vCPUs (AMD EPYC).", "Our DFT code, r²SCAN single point (12 atoms, 432 k-points): 21 s on 16 vCPUs (AMD EPYC).", "Together these used 15 vCPU-minutes."]}}